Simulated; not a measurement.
{"formula": "GaNbO4", "space_group": "C2/m", "property": "point defect", "of": {"defect": "interstitial O"}, "method": {"name": "HSE06 supercell at one k-point, with the atoms held where r²SCAN left them after a search in PBEsol, and corrected for its size", "program": "VASP 6.6.1, with our DFT code for the band gap and the permittivities, and pydefect 0.10.1 for the correction", "known_error": "This sort of defect wasn't checked systematically, but donors' levels deeper than 0.1 eV were 0.3 eV from measured ones on average, and anion vacancies' 0.5 eV."}, "notes": ["Charges from +2 to −2 were calculated, in a supercell of 72 atoms whose images lie 9.5 Å apart. There, at one mean-value k-point, away from Γ, VASP relaxed 13 defect structures with PBEsol, and then, with r²SCAN, the best at each charge that the defect held. A relaxation stops, often at its first step in the second functional, once it is predicted to gain under 4 meV more in the first or 8 meV in the second, and that gain is counted. One that runs out of steps may have up to 50 meV left. The size correction (after Kumagai and Oba) uses a static permittivity of 11.7 to 18.9 by axis.", "Each charge's spin was chosen in PBEsol, at a k-point that splits degenerate levels, so a higher one may be the true one. Only its likeliest places were calculated, so a lower one may have been missed. Only the nearest neighbours are listed, so longer bonds may be left out.", "In such a compound of Nb, HSE06's gap may be too wide as well as too narrow, and the levels' depths err with it.", "The remaining notes are on the crystal's structure and ground state.", "In a wide-gap oxide of Ti, V, Nb, Ta, Mo or W, the gap in r²SCAN is typically 0 to 15% below the measured edge of absorption, by our tests."], "caution": "Some of these results are doubtful; see the notes after them.", "structure": {"cell": {"a": 12.491, "b": 3.795, "c": 6.622, "beta": 107.9}, "sites": [["Ga", "4i", 0.1976, 0, 0.316], ["Nb", "4i", 0.1035, 0, 0.7323], ["O", "4i", 0.0543, 0, 0.3649], ["O", "4i", 0.1379, 0, 0.0162], ["O", "4i", 0.259, 0, 0.6454], ["O", "4i", 0.3621, 0, 0.2979]], "relaxed_in": "r²SCAN", "starting_structure": "a measured one from the Crystallography Open Database"}, "values": {"host_band_gap_eV": 5.12, "stable_charges": [2, 1, 0, -2], "transition_levels": [{"charges": "+2/+1", "above_valence_band_eV": 0.98, "below_conduction_band_eV": 4.14}, {"charges": "+1/0", "above_valence_band_eV": 1.87, "below_conduction_band_eV": 3.25}, {"charges": "0/-2", "above_valence_band_eV": 3.01, "below_conduction_band_eV": 2.11}]}, "ground_state": {"method": "r²SCAN", "program": "our DFT code", "energy_above_hull_meV_per_atom": 0, "magnetic_order": "none"}, "notes_on_the_results": {"notes": ["VASP then ran HSE06 on five of the defect's structures and on the perfect cell, with the atoms held. Those are the states that were stable in r²SCAN or might become so, and the hybrid hasn't tested any other charge. The valence-band top is the perfect cell's highest level, moved by r²SCAN's step from its k-point to the true top, and the gap of 5.1 eV is HSE06's by our DFT code.", "As the Fermi level rises through the gap, the defect's charge goes from +2 to +1, then 0, then −2. (+2/+1) lies 0.98 eV above the valence-band top and 4.14 eV below the conduction-band bottom. (+1/0) lies 1.87 eV above the valence-band top and 3.25 eV below the conduction-band bottom. (0/−2) lies 3.01 eV above the valence-band top and 2.11 eV below the conduction-band bottom. It takes more than one electron at once (negative U), and there the charge −1 lies 0.23 eV higher.", "Counting from the valence-band top, the study from r²SCAN's energies, in the same gap, has (+2/+1) at 0.91 eV; (+1/0) at 1.82 eV; (0/−2) at 2.87 eV.", "At a charge of −2, it has 2 Nb at 2.03 Å and 1 O at 2.27 Å. At a charge of 0, it has 1 O at 1.51 Å. At a charge of +1, with one unpaired electron and 92% of the atoms' spin on two O, it has 1 O at 1.35 Å. At a charge of +2, it has 2 O at 1.45 to 1.49 Å.", "At a charge of 0, HSE06 leaves a force of 1.4 eV/Å, net of any in the perfect cell, on an atom, so that state might gain up to some tenths of an eV by relaxing.", "The remaining notes are on the crystal's structure and ground state.", "The crystal's relaxation began in space group C2 with 12 atoms in the primitive cell, and ended within 0.03 Å of the higher symmetry of space group C2/m."]}, "run_times": {"this_property": ["Our DFT code, r²SCAN single point (12 atoms, 72 k-points): 6 s on 4 vCPUs (AMD EPYC).", "Our DFT code, HSE06 single point with band energies (12 atoms, 36 k-points, bands at 6 k-points): 44 s on 16 vCPUs (AMD EPYC).", "Our DFT code, r²SCAN single point with band energies (12 atoms, 135 k-points, bands at 4 k-points): 9 s on 4 vCPUs (AMD EPYC).", "Our DFT code, r²SCAN DFPT Γ-point phonons, permittivity and Born charges with their ground state (12 atoms, 72 k-points, further k-points of its own for the field's response): 23 s on 16 vCPUs (AMD EPYC).", "pydefect, finite-size charge corrections, 17 runs: 1 to 3 s each on 4 vCPUs, summing to 39 s.", "Its runs, timed or not, include those on the perfect crystal, and the semilocal search for the defect's structures."]}}